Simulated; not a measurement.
{"formula": "SrSiO3", "space_group": "C2/c", "property": "band gap's change with temperature", "method": {"name": "the non-adiabatic theory of Allen, Heine and Cardona, with r²SCAN's electrons and harmonic phonons from displaced atoms in a supercell, and a learned potential's thermal expansion", "program": "VASP 6.6.1, with our DFT code for the Born charges, the electronic permittivity and the expansion's effect on the gap; UPET 0.3.1 for the learned potentials; phonopy 4.13.0 to test the phonons; and our own scripts for the force constants, the longest polar waves, Fröhlich's estimate and the expansion", "known_error": "In our tests on tetrahedral group IV, III–V and II–VI semiconductors, 12 slopes near 300 K were typically 12% off measurement, mostly too gentle, and 15 zero-point shifts 40% off (most against the values in Miglio et al., arXiv:2011.12765), mostly too large in size, but other crystals may err far more: in LiH the method missed nearly all of the gap's measured fall from 0 to 300 K."}, "notes": ["Each shift, and each change of the cell, is from the static crystal, whose atoms are at rest. A band edge's shift is positive upward in energy. The edges' wave vectors are the ground state's, and a real or warm crystal may order its valleys otherwise. Excitons, spin–orbit coupling and the phonons' anharmonicity are left out.", "The thermal expansion is by the quasi-harmonic approximation to first order, in the learned potential PET-OMAD, on a structure that the potential relaxed and DFT didn't. Its strains are put on the cell that is given, and DFT gives their effect on the gap.", "Such potentials' expansions are typically 10 to 20% off measurement, and sometimes far more, and they often err on which axis expands more.", "The phonons were calculated in one supercell, of 120 atoms and with one wave vector for its electrons, and interpolated to a mesh of 10×10×12, with a correction for longer polar waves.", "A broadening of the levels by 20 meV leaves the polar phonons' part of the slope unsure by about 20%, and usually too steep.", "Fröhlich's binding, αħω, is what the field of the polar phonons alone would give a carrier at its band edge, and is only for comparison. Its mass is the square of the mean of √m over directions and over the edge's bands, a polar phonon's energy from the edge.", "A band edge's k is in the reciprocal vectors of the cell that is given.", "The gap at 300 K is the ground state's gap plus the shift, so it has that gap's error.", "The remaining notes are on the crystal's structure and ground state.", "The gap in r²SCAN is typically 20 to 30% too narrow, by our tests."], "caution": "Some of these results are doubtful; see the notes after them.", "structure": {"cell": {"a": 12.346, "b": 7.152, "c": 10.892, "beta": 111.61}, "sites": [["Sr", "4c", 0.25, 0.25, 0], ["Sr", "8f", 0.0869, 0.2404, 0.4991], ["Si", "4e", 0, 0.8316, 0.25], ["Si", "8f", 0.1239, 0.4579, 0.2463], ["O", "4e", 0, 0.3686, 0.25], ["O", "8f", 0.0472, 0.0654, 0.8892], ["O", "8f", 0.1067, 0.3105, 0.7482], ["O", "8f", 0.127, 0.4079, 0.105], ["O", "8f", 0.2224, 0.4059, 0.3846]], "relaxed_in": "r²SCAN", "starting_structure": "a measured one from the Crystallography Open Database"}, "values": {"slope_at_300_K_meV_per_K": -1.12, "zero_point_shift_meV": -642, "shift_at_300_K_meV": -845, "change_from_0_to_300_K_meV": -203, "band_gap_at_300_K_in_r²SCAN_eV": 4.48, "by_vibrations_at_a_fixed_lattice": {"slope_at_300_K_meV_per_K": -0.97, "zero_point_shift_meV": -609, "shift_at_300_K_meV": -780}, "by_thermal_expansion": {"slope_at_300_K_meV_per_K": -0.16, "zero_point_shift_meV": -33, "shift_at_300_K_meV": -65}, "valence_edge_at_a_fixed_lattice": {"at": "a point near k = (0.09, 0, 0.31)", "slope_at_300_K_meV_per_K": 0.59, "zero_point_shift_meV": 392, "shift_at_300_K_meV": 501}, "conduction_edge_at_a_fixed_lattice": {"at": "Γ", "slope_at_300_K_meV_per_K": -0.38, "zero_point_shift_meV": -217, "shift_at_300_K_meV": -279}, "frohlich_coupling": {"hole": 14, "electron": 2.8}, "frohlich_binding_meV": {"hole": 733, "electron": 148}, "frohlich_mass_m_e": {"hole": 11, "electron": 0.47}, "mean_electronic_permittivity": 2.6, "mean_static_permittivity": 7.2, "mean_polar_phonon_meV": 54, "mean_phonon_meV": 54, "rms_displacement_along_one_axis_pm": {"O": {"0 K": 5.9, "300 K": 9.4}, "Si": {"0 K": 4.2, "300 K": 7.1}, "Sr": {"0 K": 4.0, "300 K": 8.2}}, "volume_change_in_a_learned_potential_percent": {"0 K": 0.8, "300 K": 1.55}, "axes_change_at_300_K_in_a_learned_potential_percent": {"a": 0.5, "b": 0.57, "c": 0.44}}, "measured": ["Measured: static permittivity 7 (approximate value)."], "ground_state": {"method": "r²SCAN", "program": "our DFT code", "energy_above_hull_meV_per_atom": 0, "band_gap_eV": 5.33, "magnetic_order": "none"}, "notes_on_the_results": {"notes": ["A second learned potential, PET-MAD, gives its own expansion, likewise of a structure that it relaxed, which moves the gap by −33 meV at 0 K and −62 meV at 300 K, with a slope of −0.145 meV/K.", "Halving that mesh moves the shifts at 0 and 300 K by 31 and 27 meV, and the slope by 0.02 meV/K.", "A hole couples so strongly that it may well trap itself, which this theory leaves out.", "In VASP's runs for the vibrations, the gap between the wave vectors of the ground state's edges is 5.32 eV before any shift."]}, "run_times": {"this_property": ["Our DFT code, r²SCAN single point (30 atoms, 24 k-points): 13 s on 4 vCPUs (AMD EPYC).", "Our DFT code, r²SCAN DFPT permittivity and Born charges with their ground state (30 atoms, 24 k-points, further k-points of its own for the field's response): 17 s on 16 vCPUs (AMD EPYC).", "The learned potential PET-OMAD, relaxation, and quasi-harmonic phonons in supercells (30-atom unit cell): 3.7 min on 16 vCPUs (Intel Xeon).", "Our DFT code, r²SCAN single point, 7 runs (30 atoms, 96 k-points): 12 to 20 s each on 16 vCPUs (AMD EPYC), summing to 1.7 min.", "Our DFT code, r²SCAN single point with band energies, 7 runs (30 atoms, 24 k-points, bands at 36 k-points): 13 to 24 s each on 16 vCPUs (AMD EPYC), summing to 2.1 min.", "The learned potential PET-MAD, relaxation, and quasi-harmonic phonons in supercells (30-atom unit cell): 5.3 min on 16 vCPUs (Intel Xeon)."]}}